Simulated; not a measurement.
{"formula": "Na8Ga2O7", "space_group": "P2_1/c", "property": "point defect", "of": {"defect": "Mg on Na's site", "site": ["Na", "4e", -0.0002, 0.2321, 0.1277]}, "method": {"name": "HSE06 supercell at one k-point, with the atoms held where r²SCAN left them after a search in PBEsol, and corrected for its size", "program": "VASP 6.6.1, with our DFT code for the band gap and the permittivities, and pydefect 0.10.1 for the correction"}, "notes": ["Only the nearest neighbours are listed, so longer bonds may be left out.", "The remaining notes are on the crystal's structure and ground state.", "The gap in r²SCAN is typically 20 to 30% too narrow, by our tests."], "caution": "Some of these results are doubtful; see the notes after them.", "values": {"host_band_gap_eV": 3.98, "stable_charges": [1, 0], "further_charges_may_be_stable": true, "transition_levels": [{"charges": "+1/0", "above_valence_band_eV": 3.9, "below_conduction_band_eV": 0.07, "kind": "shallow donor"}]}, "structure": {"cell": {"a": 8.611, "b": 10.914, "c": 9.969, "beta": 107.69}, "sites": [["Na", "4e", -0.0002, 0.2321, 0.1277], ["Na", "4e", 0.0687, 0.0281, 0.6434], ["Na", "4e", 0.1596, 0.5039, 0.4828], ["Na", "4e", 0.2132, 0.2502, 0.9294], ["Na", "4e", 0.2435, 0.5539, 0.7904], ["Na", "4e", 0.3824, 0.026, 0.5781], ["Na", "4e", 0.3946, 0.7402, 0.4679], ["Na", "4e", 0.4139, 0.0381, 0.8566], ["Ga", "4e", 0.1927, 0.7158, 0.154], ["Ga", "4e", 0.4068, 0.2026, 0.226], ["O", "4e", 0.0446, 0.6526, 0.6073], ["O", "4e", 0.1729, 0.616, 0.9976], ["O", "4e", 0.1784, 0.6184, 0.3013], ["O", "4e", 0.2503, 0.1757, 0.6834], ["O", "4e", 0.3979, 0.1115, 0.379], ["O", "4e", 0.394, 0.1106, 0.0675], ["O", "4e", 0.3971, 0.7021, 0.7175]], "relaxed_in": "r²SCAN", "starting_structure": "a measured one from the Crystallography Open Database"}, "ground_state": {"method": "r²SCAN", "program": "our DFT code", "energy_above_hull_meV_per_atom": 0, "magnetic_order": "none"}, "notes_on_the_results": {"notes": ["Charges from +1 to −1 were calculated, in a supercell of 68 atoms whose images lie 8.6 Å apart. There, at one mean-value k-point, away from Γ, VASP relaxed twelve defect structures with PBEsol, and then, with r²SCAN, the best at each charge that the defect held. A relaxation stops, often at its first step in the second functional, once it is predicted to gain under 4 meV more in the first or 8 meV in the second, and that gain is counted. One that runs out of steps may have up to 50 meV left. The size correction (after Kumagai and Oba) uses a static permittivity of 7.4 to 9.9 by axis. Of three sites it is on the one that is lowest at a charge of +1, by 0.29 and 0.50 eV in PBEsol. Its other charges were started only there, and on another site its levels may differ. Of the eight sites that Na has, only three were calculated.", "VASP then ran HSE06 on two of the defect's structures and on the perfect cell, with the atoms held. Those are the states that were stable in r²SCAN or might become so, and the hybrid hasn't tested any other charge. The valence-band top is the perfect cell's highest level, moved by r²SCAN's step from its k-point to the true top, and the gap of 4.0 eV is HSE06's by our DFT code.", "As the Fermi level rises through the gap, the defect's charge goes from +1 to 0. (+1/0) is shallow: no deeper state of its electron was found, and a hydrogen-like model with a calculated band mass of 0.39 free-electron masses binds it by roughly 0.075 eV. No negative state was found to be stable in the gap.", "Counting from the valence-band top, the study from r²SCAN's energies, in the same gap, has (+1/0) shallow, about 0.075 eV from the conduction-band bottom by a hydrogen-like model.", "At a charge of +1, it has 4 O at 1.96 to 2.04 Å and 1 Na at 2.72 Å, where Na had 4 O at 2.25 to 2.42 Å and 1 Na at 2.68 Å.", "In HSE06 some of the charge is in a band at a charge of 0, so that state is left out.", "At a charge of −1 the extra electrons spread widely from each of the search's usual starting structures that settled in PBEsol, whose conduction band lies too low. So four distorted starting structures were relaxed again at a k-point where that band lies 1.05 eV higher. None gave a settled structure with those electrons localised in the gap. A DX centre isn't ruled out.", "These further numbers aren't settled. A state at a charge of 0 isn't counted, since some of the charge is in a band. If it is counted, then by HSE06's own states, at +1 and 0, (+1/0) lies 0.18 eV inside the conduction band. The energy of so spread an electron depends on the cell. At its one k-point, the perfect crystal's lowest empty level lies 0.62 eV above the conduction-band bottom, and the electron gains up to 0.15 eV by exchange with itself.", "A shallow level's depth isn't the hybrid's own, since the model takes its mass and permittivity from the study in r²SCAN. HSE06 often makes so wide a gap too narrow, by a few tenths of an eV or, in the widest, by over 2 eV, so levels may lie further from one edge or both than is given, and one just inside the true gap may be missed."], "on_the_method": {"known_error": "Twenty donors' levels were 0.13 eV from measured ones on average, but the eight deeper than 0.1 eV were 0.3 off and the worst 1.2."}}, "run_times": {"this_property": ["Our DFT code, r²SCAN single point (68 atoms, 12 k-points): 8 s on 16 vCPUs (AMD EPYC).", "Our DFT code, HSE06 single point with band energies (68 atoms, 12 k-points, bands at 1 k-point): 4.1 min on 32 vCPUs (AMD EPYC).", "Our DFT code, r²SCAN single point with band energies (68 atoms, 24 k-points, bands at 4 k-points): 17 s on 16 vCPUs (AMD EPYC).", "Our DFT code, r²SCAN DFPT Γ-point phonons, permittivity and Born charges with their ground state (68 atoms, 12 k-points, further k-points of its own for the field's response): 6.3 min on 16 vCPUs (AMD EPYC).", "pydefect, finite-size charge corrections, 12 runs: 1 to 3 s each on 4 vCPUs (AMD EPYC), summing to 22 s.", "Its runs, timed or not, include those on the perfect crystal, and the semilocal search for the defect's structures."]}}